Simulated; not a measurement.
{"formula": "ThZr2F12", "space_group": "C2/m", "property": "effective masses", "method": {"name": "r²SCAN without spin–orbit coupling or phonons, as the bare bands' conductivity masses, averaged over each edge's carriers at 300 K", "program": "The DFT code and BoltzTraP2 26.3.1"}, "notes": ["A carrier's mass is the harmonic mean over directions.", "The distance to the next band is the least at one k-point, among the states within 0.1 eV of the edge.", "A density-of-states mass gives the effective density of states at 300 K, and can lie under the conductivity mass where a band isn't parabolic.", "Values are capped at 50 mₑ. A heavier mass is only rough, and the interpolation's noise can make it far too light.", "In reality an actinide's 5f bands are much changed by spin–orbit coupling and by correlation, which are left out, so the figures for any edge that is made of them are only a rough guide.", "Coordinates of k are in the reciprocal axes of the conventional cell.", "The remaining notes are on the crystal's structure and ground state.", "The gap of a halide in r²SCAN is typically 25 to 35% too narrow, by our tests."], "caution": "Some of these results are doubtful; see the notes after them.", "structure": {"cell": {"a": 12.583, "b": 10.548, "c": 7.878, "beta": 127.99}, "sites": [["Th", "4g", 0, 0.2216, 0], ["Zr", "4i", 0.189, 0, 0.5706], ["Zr", "4i", 0.3514, 0, 0.2266], ["F", "2a", 0, 0, 0], ["F", "2c", 0, 0, 0.5], ["F", "4h", 0, 0.3882, 0.5], ["F", "4i", 0.2226, 0, 0.8606], ["F", "4i", 0.2881, 0, 0.4286], ["F", "8j", 0.0668, 0.3734, 0.8659], ["F", "8j", 0.08, 0.139, 0.3365], ["F", "8j", 0.1834, 0.3515, 0.2802], ["F", "8j", 0.212, 0.1441, 0.1123]], "relaxed_in": "r²SCAN", "starting_structure": "a measured one from the Crystallography Open Database"}, "values": {"electron_mass_mₑ": 3.7, "electron_masses_by_direction_mₑ": {"at 17° from a": 3.4, "along b": 3.6, "at 17° from the normal to the ab plane": 4.1}, "electron_density_of_states_mass_mₑ": 3.2, "effective_density_of_conduction_states_at_300_K_per_cm3": 1.4e+20, "conduction_bottom_at": "Γ", "distance_to_the_next_conduction_band_eV": 0.18, "hole_mass_mₑ": 18, "hole_masses_by_direction_mₑ": {"at 13° from the normal to the ab plane": 7.5, "at 13° from a": 48, "along b": "over 50"}, "hole_density_of_states_mass_mₑ": 21, "effective_density_of_valence_states_at_300_K_per_cm3": 2.5e+21, "valence_top_at": "zone-boundary point k = (0, 1, 0)", "distance_to_the_next_valence_band_eV": 0.0}, "ground_state": {"method": "r²SCAN", "program": "dft", "energy_above_hull_meV_per_atom": 1, "magnetic_order": "none"}, "notes_on_the_results": {"notes": ["Holes, whose edge lies at the zone-boundary point k = (0, 1, 0): 7.47 mₑ at 13° from the normal to the ab plane, 48.1 at 13° from a and 82 along b, with a harmonic mean of 18.0. Their density-of-states mass, with all bands and valleys, is 21.4 mₑ. At the edge's own wavevector, the next band lies 0.04 eV lower. Among the states within 0.1 eV of the edge, that vertical distance falls to zero."], "on_the_method": {"known_error": "We have no test on bands as narrow as its electrons' and holes', whose masses depend strongly on the functional, and whose real carriers often hop as small polarons."}}, "run_times": {"this_property": ["r²SCAN single point with band energies, 5 runs (30 atoms, 3×3×3 k-mesh): from 12 s (bands at 46 k-points) to 46 s (bands at 320 k-points) on 16 vCPUs (AMD EPYC), summing to 2.7 min.", "r²SCAN single point with band energies (30 atoms, 3×3×3 k-mesh, bands at 1 k-point): 13 s on 4 vCPUs (AMD EPYC).", "BoltzTraP2, band interpolation and Boltzmann transport (30 atoms, 16 bands, 566 irreducible k-points): 8 s on 4 vCPUs (AMD EPYC).", "Together these used 45 vCPU-minutes."]}}